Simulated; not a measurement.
{"formula": "Na2BaAg2Sb2", "space_group": "R-3m", "property": "band gap", "method": {"name": "HSE06, without phonons or spin–orbit coupling, but for the values that name the coupling", "program": "dft", "known_error": "In our tests on 80 compounds of Cu or Ag, HSE06 missed the measured gap by 0.35 eV on average, and was usually too narrow."}, "notes": ["The change that spin–orbit coupling makes to the gap is from HSE06 made self-consistent with it.", "Coordinates of k are in the reciprocal axes of the conventional cell."], "structure": {"cell": {"a": 4.862, "c": 28.078}, "sites": [["Na", "6c", 0, 0, 0.137], ["Ba", "3a", 0, 0, 0], ["Ag", "6c", 0, 0, 0.4186], ["Sb", "6c", 0, 0, 0.2523]], "relaxed_in": "r²SCAN+rVV10", "starting_structure": "a calculated one from the Alexandria database"}, "values": {"band_gap_eV": 0.3, "gap_type": "indirect", "valence_top_at": "zone-boundary point k = (0, 0, 1.5)", "conduction_bottom_at": "zone-boundary point k = (0, 0.5, 1)", "least_direct_gap_eV": 0.79, "least_direct_gap_at": "Γ", "band_gap_with_spin_orbit_eV": 0.12, "least_direct_gap_with_spin_orbit_eV": 0.62}, "ground_state": {"method": "r²SCAN+rVV10", "program": "dft", "energy_above_hull_meV_per_atom": 5, "band_gap_eV": 0.06, "band_gap_with_spin_orbit_eV": 0.0, "magnetic_order": "none"}, "run_times": {"this_property": ["HSE06 single point with band energies, 3 runs (7 atoms): from 17 s (100 k-points, bands at 2 k-points) to 29 s (100 k-points, bands at 3 k-points) on 16 vCPUs, summing to 65 s.", "HSE06+SOC single point with band energies (7 atoms, 25 k-points, bands at 2 k-points): 2.5 min on 16 vCPUs (AMD EPYC).", "Together these used 57 vCPU-minutes."]}}